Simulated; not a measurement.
{"formula": "Cl3F", "space_group": "Cmc2_1", "property": "relaxed structure and formation energy", "method": {"name": "r²SCAN+rVV10", "program": "dft", "known_error": "On crystals of molecules or chains in our tests, it missed measured formation enthalpies by 0.07 eV per atom and volumes by 3% on average. Its competing phases and elements may have used any of our builds. Put on one zero, their energies agreed within 0.13 meV per atom in nine of ten, but about one magnetic run in fifty ended in another state."}, "notes": ["A learned potential took the relaxation's first steps, and DFT finished it. No distortion of lower symmetry was looked for, except any that an order of spins or orbitals brings, so the crystal may be unstable against one.", "The hull is built from a list of measured and predicted phases of these elements, in the same method. Most of those were relaxed by a learned potential and then loosely by DFT, which in a few left the potential's cell as it was.", "The cohesive energy is relative to free atoms, and not to free molecules.", "A label such as Cl1 counts that element's sites, in the structure's order.", "The formation energy is relative to Cl₂ molecules and F₂ molecules.", "Our list of phases has no other structure of this formula, so none was compared.", "In a crystal of molecules, the gap in r²SCAN+rVV10 was typically 35 to 45% narrower than by G₀W₀ in our tests."], "values": {"formation_energy_eV_per_atom": -0.342, "energy_above_hull_meV_per_atom": 41, "cohesive_energy_eV_per_atom": 1.55, "band_gap_eV": 2.54, "gap_is_direct": false, "least_direct_gap_eV": 2.74, "density_g_per_cm3": 2.24, "volume_Å3_per_atom": 23.27, "magnetic_order": "none", "dimensions_of_bonding": 0, "is_polar": true, "nearest_neighbours_Å": {"Cl–F": 1.72, "Cl–Cl": 2.02}, "neighbours": {"Cl1": "1 Cl at 2.02 Å", "Cl2": "2 Cl at 2.02 and 2.48 Å (111° apart)", "Cl3": "1 F at 1.72 Å and 1 Cl at 2.48 Å (F–Cl–Cl 175°)", "F": "1 Cl at 1.72 Å"}, "lowest_mixture_of_other_formulas": [{"formula": "Cl2", "space_group": "Cmce", "share_of_atoms": 0.667, "formation_energy_eV_per_atom": -0.207, "structure_is_from": "the Materials Project"}, {"formula": "ClF3", "space_group": "Pnma", "share_of_atoms": 0.333, "formation_energy_eV_per_atom": -0.734, "structure_is_from": "the Materials Project"}], "energy_above_that_mixture_meV_per_atom": 41}, "structure": {"cell": {"a": 6.53, "b": 7.881, "c": 7.236}, "sites": [["Cl", "4a", 0, 0.0317, 0], ["Cl", "4a", 0, 0.2795, 0.0717], ["Cl", "4a", 0, 0.3149, 0.4122], ["F", "4a", 0, 0.3596, 0.6444]], "relaxed_in": "r²SCAN+rVV10", "before_relaxation": {"source": "a calculated one from the Open Quantum Materials Database", "space_group": "Cmc2_1", "cell": {"a": 6.451, "b": 7.776, "c": 7.43}, "sites": [["Cl", "4a", 0, 0.0229, 0], ["Cl", "4a", 0, 0.2738, 0.076], ["Cl", "4a", 0, 0.3154, 0.3975], ["F", "4a", 0, 0.3702, 0.627]]}}, "notes_on_the_results": {"notes": ["The strongest bonds, judged by their lengths, form separate Cl₃F groups, and the shortest contact between those is Cl–Cl at 2.80 Å.", "No moments survive from a start with parallel spins.", "The band gap is indirect, from the zone-boundary point k = (0, 1, 0) to a point near k = (0, 0.51, 0.5). The least direct gap lies at the zone-boundary point k = (0, 1, 0). Here k is in the reciprocal axes of the conventional cell."]}, "run_times": {"relaxation_and_ground_state": ["The learned potential PET-MAD, first guess at the structure, which DFT may not use (8 atoms): 17 s on 4 vCPUs (AMD EPYC).", "r²SCAN+rVV10 single point (8 atoms, 63 k-points, spin-polarised): 17 s on 4 vCPUs (Intel Xeon).", "r²SCAN+rVV10 relaxation (8 atoms, 63 k-points, 12 steps): 33 s on 4 vCPUs (Intel Xeon).", "r²SCAN+rVV10 relaxation (8 atoms, 216 k-points, 2 steps): 8 s on 16 vCPUs (Intel Xeon).", "r²SCAN+rVV10 single point with band energies, 3 runs (8 atoms, 60 k-points): from 9 s (bands at 10 k-points) to 21 s (bands at 77 k-points) on 4 vCPUs (Intel Xeon), summing to 41 s.", "Together these used 9.3 vCPU-minutes."]}}